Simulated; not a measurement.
{"formula": "C14H14CoN2O8", "space_group": "P-1", "property": "lattice thermal conductivity", "of": {"temperature_K": 600}, "method": {"name": "the phonons' Boltzmann equation with three-phonon, four-phonon and isotope scattering but none by spins, and wave-like tunnelling between branches, on forces from r²SCAN+rVV10", "program": "The DFT code, phono3py 4.13 and FourPhonon 1.3, with our own scripts for the force constants", "known_error": "In our tests near 300 K, some in PBEsol, crystals that were too anharmonic for this method or had imaginary modes came out at 0.3 to 4 times the measured value."}, "notes": ["The forces are those of the antiferromagnetic state that was calculated, at 0 K. Heat that the spins carry is left out, and so is their scattering of phonons. That scattering would lower the lattice's part, above all where the spins are disordered. In our test at 300 K, MnF₂, MnO and MnTe, and NiO and Fe₂O₃ with a U, came out at 0.7 to 1.4 times their measured conductivities, but Cr₂O₃ at 3.4 times.", "An element's sites are numbered in the order in which the structure lists them.", "Wavevectors q are in the reciprocal axes of the conventional cell.", "The remaining notes are on the crystal's structure and ground state.", "Without a U, the gap in r²SCAN+rVV10 of a compound with moments on an open d shell can be several times too narrow.", "r²SCAN+rVV10 can choose the wrong magnetic order, or give one to a crystal that really has none."], "caution": "Some of these results are doubtful; see the notes after them.", "values": {"conductivity_W_per_m_K": null}, "structure": {"cell": {"a": 5.237, "b": 6.962, "c": 9.707, "alpha": 88.4, "beta": 83.15, "gamma": 75.44}, "sites": [["N", "2i", 0.1347, 0.3206, 0.8308], ["H", "2i", 0.2468, 0.5357, 0.0933], ["H", "2i", 0.2788, 0.0094, 0.4349], ["H", "2i", 0.3565, 0.3908, 0.3224], ["H", "2i", 0.3803, 0.8152, 0.8454], ["H", "2i", 0.446, 0.3125, 0.5113], ["H", "2i", 0.5177, 0.1861, 0.7498], ["H", "2i", 0.4761, 0.197, 0.0152], ["Co", "1a", 0, 0, 0], ["C", "2i", 0.0316, 0.4681, 0.5699], ["C", "2i", 0.0552, 0.9374, 0.691], ["C", "2i", 0.0677, 0.0183, 0.4405], ["C", "2i", 0.1058, 0.5592, 0.1856], ["C", "2i", 0.1599, 0.4845, 0.3143], ["C", "2i", 0.2843, 0.3548, 0.5942], ["C", "2i", 0.3318, 0.2823, 0.7244], ["O", "2i", 0.1033, 0.0117, 0.1988], ["O", "2i", 0.1749, 0.2317, 0.9515], ["O", "2i", 0.3009, 0.8609, 0.6857], ["O", "2i", 0.3609, 0.7941, 0.9475]], "relaxed_in": "r²SCAN+rVV10", "starting_structure": "a measured one from the Crystallography Open Database"}, "ground_state": {"method": "r²SCAN+rVV10", "program": "dft", "energy_above_hull_meV_per_atom": 268, "magnetic_order": "antiferromagnetic"}, "notes_on_the_results": {"notes": ["The conductivity isn't settled, since the calculation gives its phonons a mean width of 20.2% of their frequencies, counting none as over 100%, which is too wide for the method, whose limit is 8%. That width may be the method's error, since the crystal has stiff bonds, with phonons up to 3396 cm⁻¹, and where such bonds swing, as in a molecular ion, this method can overstate four-phonon scattering. Without four-phonon scattering, whose calculated rates are unsure once they are so high, the mean width would be 3.4%. The fitted force constants give no imaginary phonon.", "Much of the heat would pass by tunnelling between modes, which this method overestimates in a crystal of weakly bound layers, chains or molecules. The solution itself came to 1.74 W/(m K), as a mean over directions. That and the figures below may be far off, and count as no values. In our tests, crystals that were too anharmonic mostly came out at 0.4 to 0.9 times their measured conductivities, but CuI at 4 times. The force constants were fitted to the forces in 70 randomly displaced supercells, with Born charges found by perturbation theory with PBEsol+U, on the crystal as relaxed in that, with a U of 3.32 eV on Co.", "By direction, the solution came to 1.85 W/(m K) along a, 0.54 along b and 2.56 along c, and its principal values are 0.40, 2.07 and 2.74. The lowest lies 15° from b. The lowest isn't settled, since much of it is tunnelling between modes, which this method overestimates across weakly bound layers or chains.", "The heat capacity is 3.08 MJ/(m³ K). In displacements as large as classical thermal motion's, the cubic forces are 18% of the harmonic ones. The strongest bonds set that figure, which says little of a loosely held atom. Over all the modes, most of which carry little heat, the phonons' widths are on average 20.2% of their frequencies, and would be 3.4% without four-phonon scattering. Four-phonon collisions make 52% of the scattering of those that carry the heat.", "Half of the heat is carried by phonons below 60 cm⁻¹, and nine tenths below 310, in a spectrum that reaches 3396 and whose widest gap runs from 1663 to 3124. Half is carried by free paths of over 1.2 nm, in modes that hold 1.3% of the heat capacity. Half is carried by phonons that are faster than 2.1 km/s, and half by those that live longer than 0.56 ps. These medians follow whichever modes still carry the heat, so more scattering can raise them.", "By frequency, in steps of 50 cm⁻¹ from zero, the shares of the heat are 47, 15, 10, 8, 5, 5, 4 and 4%, with 3% above 400. By branch, counted from the lowest at each wavevector, the first 6 carry 20, 21, 14, 3, 3 and 1%, and the other 111 together 38%.", "These are the 8 modes with the largest shares of the heat on this mesh of 105 wavevectors, each with its number of equivalent wavevectors, its frequency, speed and lifetime, and their joint share: branch 3 at q = (0, 1/5, 0), ×2, 39 cm⁻¹, 4.9 km/s, 2.4 ps, 8.4%; branch 2 at q = (0, 0, 1/3), ×2, 30 cm⁻¹, 2.5 km/s, 2.7 ps, 3.1%; branch 1 at q = (1/7, 2/5, 0), ×2, 31 cm⁻¹, 2.8 km/s, 3.4 ps, 2.8%; branch 2 at q = (0, 1/5, 0), ×2, 24 cm⁻¹, 3.5 km/s, 1.5 ps, 2.7%; branch 2 at q = (1/7, 1/5, 1/3), ×2, 40 cm⁻¹, 3.0 km/s, 2.2 ps, 2.7%; branch 1 at q = (0, 0, 1/3), ×2, 20 cm⁻¹, 1.7 km/s, 5.0 ps, 2.7%; branch 2 at q = (1/7, 0, 0), ×2, 24 cm⁻¹, 2.6 km/s, 2.4 ps, 2.1%; branch 2 at q = (0, 1/5, 1/3), ×2, 43 cm⁻¹, 2.7 km/s, 1.9 ps, 2.0%. The modes nearest Γ also stand for the longer waves that the mesh misses, so their shares, and those of the lowest frequencies, depend on the mesh. The four-phonon rates are sampled at random, so the lifetime and share of a mode that is scattered mostly that way can be far off.", "It would be 36% higher without four-phonon scattering, the same with one isotope of each element, and the same by relaxation times. Tunnelling between modes gives 84% of it, or 1.5 W/(m K), which is left out of the shares of the heat above. Our own correction for the longest sound waves, which phono3py's mesh samples poorly, gives 2% of the conductivity. In grains of 100 nm, whose walls scatter every phonon, it is 1.73 W/(m K), or 99% as much. That includes 1.5 W/(m K) of tunnelling, which was calculated again with the walls' scattering added to the modes' widths. Of the heat in those grains, tunnelling aside, half is carried below 61 cm⁻¹ and nine tenths below 314, and the lowest three branches carry 54%. Tunnelling isn't calculated again for the mean values without four-phonon scattering and with one isotope of each element, but is held at 1.5 W/(m K).", "By the fitted force constants, the lowest optical mode at Γ is 61 cm⁻¹, with 38% of its kinetic energy on C (11% on C6), 37% on O (17% on O3) and 19% on Co; and the lowest mode of the waves that double the cell, at q = (0, 0, 1/2), is 26 cm⁻¹, moving the atoms mostly along b, with 44% of its kinetic energy on O (14% on O2 and 14% on O4), 26% on Co and 19% on C. Under 40 cm⁻¹ the fit can be off by tens of cm⁻¹, and can hide a weak instability. A mode can be low because its atoms are heavy, so these shares needn't show which atom is held most loosely.", "At 600 K its phonons are strongly damped. Heat then also shifts their frequencies, which is left out, and can change the value by a third or more. The widths and the four-phonon share may be too high, and the conductivity too low, since the crystal has stiff bonds, with phonons up to 3396 cm⁻¹, and where such bonds swing, as in a molecular ion, this method can overstate four-phonon scattering. Hydrogen's zero-point motion is large, and its effect on the force constants is left out. In our test, r²SCAN gave LiH 1.5 times its measured conductivity, and NaH 3 times a pressed pellet's.", "In its harmonic spectrum, by frozen waves, a mode at Γ or on the zone's boundary is too soft, beside the calculation's noise, to be sure of its frequency or that it's real.", "The remaining notes are on the crystal's structure and ground state.", "Its volume ends 6% smaller than in the measured structure from which it began. The calculation leaves out thermal and zero-point expansion."]}, "run_times": {"this_property": ["Drawing of randomly displaced supercells: 22 s on 4 vCPUs (Intel Xeon).", "r²SCAN+rVV10 single point, 74 runs (spin-polarised): from 69 s (234 atoms, 3 k-points) to 14 min (390 atoms, 4 k-points) on 16 vCPUs, summing to 5.0 h.", "PBEsol+U single point, 2 runs (78 atoms, 18 k-points, spin-polarised): 11 to 13 s each on 16 vCPUs (AMD EPYC).", "PBEsol+U search for the lowest filling of the orbitals (78 atoms, 6 k-points, spin-polarised, light settings): 42 s on 16 vCPUs (AMD EPYC).", "PBEsol+U relaxation, 3 runs (78 atoms, spin-polarised): from 17 s (18 k-points, 2 steps) to 97 s (18 k-points, 14 steps) on 16 vCPUs (AMD EPYC), summing to 2.6 min.", "PBEsol+U single point with band energies, 2 runs (78 atoms, 60 k-points, spin-polarised): 57 s (bands at 36 k-points) and 3.6 min (bands at 68 k-points) on 16 vCPUs.", "PBEsol+U DFPT permittivity and Born charges with their ground state (78 atoms, 24 k-points, further k-points of its own for the field's response, spin-polarised): 7.9 min on 16 vCPUs (AMD EPYC).", "phono3py and FourPhonon, phonon Boltzmann transport with three-phonon scattering and randomly sampled four-phonon processes, after a fit of force constants to given forces (39 atoms, 105 three-phonon q-points): 66 min on 16 vCPUs (AMD EPYC).", "Together these used 103 vCPU-hours."]}}